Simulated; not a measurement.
{"formula": "SrCrSi4O10", "space_group": "P4/ncc", "property": "magnetic ordering temperature, exchange couplings and magnons", "method": {"name": "r²SCAN+U (U = 1 eV on Cr) fit to collinear orders' energies, with a classical Monte Carlo", "program": "The DFT code and UppASD 6.0.2", "known_error": "On oxides and fluorides with a U it was mostly too low, and came within a quarter of the measured ordering temperature for 7 of 9 in our first test but only 1 of 11 in a second, where it gave 0.1 to 2 times the measured one, and it was far too high for a ferromagnetic iodide."}, "notes": ["These values belong to the calculated collinear order, which may well not be the real one, and another order would have others.", "The couplings are from the energies of collinear orders, with the relaxed crystal held. 11 runs were made, in cells of up to 128 atoms. The k-meshes have 8 to 18 points.", "The magnons are from linear spin-wave theory without anisotropy.", "The Curie–Weiss temperature is much rougher than an ordering temperature, and can have the wrong sign where couplings compete.", "A coupling's neighbours are the number of such pairs that an atom of its first site has, on average.", "With the same couplings, quantum spins S would have mean-field and Curie–Weiss temperatures (S + 1)/S times as large as these classical ones.", "With a U the couplings and magnons may still be too strong. Classical spins order too low, which can hide that in the temperature.", "The remaining notes are on the crystal's structure and ground state.", "In our tests on oxides, the gap in r²SCAN with a U missed measured ones by 0.5 eV on average, and was about as often too wide as too narrow.", "r²SCAN+U can choose the wrong magnetic order, or give one to a crystal that really has none."], "caution": "The crystal's structure or ground state is in some doubt; see the notes after the results.", "values": {"neel_temperature_K": 0.77, "mean_field_temperature_K": 1.0, "curie_weiss_temperature_K": -1.4, "model_keeps_the_order": true, "magnon_bandwidth_meV": 0.15, "fastest_magnon_speed_km_per_s": 0.086, "slowest_magnon_speed_km_per_s": 0.07, "mean_spins_with_what_they_induce_μB": {"Cr": 4.0}, "chief_couplings": [{"pair": "Cr–Cr", "distance_Å": 5.92, "neighbours": 4, "spins": "opposed", "J_meV": -0.05}, {"pair": "Cr–Cr", "distance_Å": 7.36, "neighbours": 4, "spins": "opposed", "J_meV": -0.03}, {"pair": "Cr–Cr", "distance_Å": 7.47, "neighbours": 4, "spins": "parallel", "J_meV": 0.0}, {"pair": "Cr–Cr", "distance_Å": 7.81, "neighbours": 2, "spins": "parallel", "J_meV": -0.02}]}, "structure": {"origin_choice": 2, "cell": {"a": 7.469, "c": 15.612}, "sites": [["Sr", "4b", 0.75, 0.25, 0], ["Cr", "4c", 0.25, 0.25, 0.0859], ["Si", "16g", 0.0089, 0.0731, 0.3494], ["O", "8f", 0.5365, 0.4635, 0.25], ["O", "16g", 0.0018, 0.2114, 0.8685], ["O", "16g", 0.0105, 0.1318, 0.0858]], "relaxed_in": "r²SCAN+U (U = 1 eV on Cr)", "starting_structure": "a measured one from the Crystallography Open Database"}, "ground_state": {"method": "r²SCAN+U", "program": "dft", "energy_above_hull_meV_per_atom": 3, "magnetic_order": "antiferromagnetic", "kind_of_order_is_decided_in_this_method": false}, "notes_on_the_results": {"notes": ["They are fitted to E = −Σ J e·e over pairs of unit vectors, so a positive J favours parallel spins. There are 4 couplings, out to 7.8 Å, which take in those of longer bonds. The fit misses the energies by 0.00 meV per spin, where those energies span 0.31 meV per spin.", "All of one atom's couplings add up to: Cr +0.27 meV. In such a sum each counts as positive where it favours this order. In the model, parallel spins lie 0.31 meV per spin above this order, with the structure held.", "In the model this order is stable against every small turn, so no spiral, canting or other order lies lower.", "The remaining notes are on the crystal's structure and ground state.", "The lowest calculated mixture of competing phases rests on the fitted energy of Cr, with which that metal's compounds are usually off by 0.1 eV for each of its atoms, and seldom by over 0.3. Alloys and other metal-rich compounds of Cr are left out in r²SCAN+U, and one of them might lower the mixture.", "The magnetic order is undecided, since the lowest states are too close to rank with confidence.", "The gap depends on the order: in r²SCAN+U and on the same k-points, another state, with a net moment of 2.0 μB per formula unit, has a gap that is 0.13 eV narrower."]}, "run_times": {"this_property": ["r²SCAN+U single point, 11 runs (spin-polarised): from 28 s (64 atoms, 18 k-points) to 92 s (128 atoms, 8 k-points) on 16 vCPUs, summing to 10 min.", "UppASD, classical Heisenberg Monte Carlo temperature scan with the model's ground state and spin waves (4 spins and 28 couplings per cell, supercells of some thousands of spins): 25 s on 16 vCPUs (AMD EPYC).", "Together these used 2.9 vCPU-hours."]}}